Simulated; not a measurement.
{"formula": "MgZrN2", "space_group": "I4_1/amd", "property": "band gap under pressure", "method": {"name": "r²SCAN, from cells of slightly less and more volume with the shape and atoms relaxed, at 0 K", "program": "dft", "known_error": "In our tests of r²SCAN on nine mostly stiff crystals without moments, the gap's dE/d ln V was on average 1.0 eV from the measured one and its dE/dP 7 meV per GPa, though a soft crystal's error per GPa can be many times that."}, "values": {"gap_slope_with_pressure_meV_per_GPa": -9.8, "gap_slope_with_log_volume_eV": 1.9, "least_direct_gap_slope_with_log_volume_eV": 1.9, "hydrostatic_bulk_modulus_GPa": 193}, "structure": {"origin_choice": 2, "cell": {"a": 4.457, "c": 9.209}, "sites": [["Mg", "4a", 0, 0.75, 0.125], ["Zr", "4b", 0, 0.25, 0.375], ["N", "8e", 0, 0.25, 0.1347]], "relaxed_in": "r²SCAN", "starting_structure": "a calculated one from the Materials Project"}, "ground_state": {"method": "r²SCAN", "program": "dft", "energy_above_hull_meV_per_atom": 0, "band_gap_eV": 1.01, "magnetic_order": "none"}, "notes_on_the_results": {"notes": ["With 2% less and more volume (steps of 0.02 in ln V), and the shape and atoms relaxed, the pressure changes by +4.05 and −3.67 GPa, which is a bulk modulus of 193 GPa. Each 1% of volume changes a by 0.24% and c by 0.52%.", "The r²SCAN gap changes by −39 meV when squeezed and by +37 meV when stretched, so dE/d ln V is 1.90 eV and dE/dP is −9.8 meV per GPa.", "The gap stays direct, so the least direct gap has nearly the same slope.", "The remaining notes are on the crystal's structure and ground state.", "At its size, the gap in r²SCAN is typically 20 to 40% too narrow, by our tests, and can be under half the real one."]}, "run_times": {"this_property": ["r²SCAN relaxation in a fixed cell, 5 runs (8 atoms, 400 k-points): from 4 s (1 step) to 15 s (2 steps) on 4 vCPUs, summing to 36 s.", "r²SCAN single point with band energies, 3 runs (8 atoms, bands at 39 k-points): from 2 s (5×5×5 k-mesh) to 7 s (245 k-points) on 4 vCPUs (AMD EPYC), summing to 15 s.", "Together these used 3.4 vCPU-minutes."]}}